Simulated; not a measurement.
{"formula": "Be2TeS", "space_group": "I-42d", "property": "refractive index and optical absorption", "method": {"name": "r²SCAN by independent particles, moved to HSE06's gap, without excitons, local fields, phonons or spin–orbit coupling", "program": "dft", "known_error": "In our tests on 54 crystals with direct gaps over 1.2 eV, it missed the refractive index measured below the gap by 3% on average, while Abbe numbers were about a quarter too high, and absorption near the edge was often only half the measured."}, "notes": ["If p, d or f levels of Te form a band edge, spin–orbit coupling mixes them, which can brighten a weak or forbidden transition, though not one that parity forbids.", "The onsets share the error of HSE06's gap. In our tests on 150 semiconductors to which it gave 1 to 4 eV, HSE06 missed the measured gap by 0.3 eV on average, and was up to about 1 eV too narrow in ionic ones.", "The remaining notes are on the crystal's structure and ground state.", "The gap in r²SCAN is typically 20 to 30% too narrow, by our tests.", "With spin–orbit coupling a gap in r²SCAN is usually too narrow, so it needn't be nearer the real one than the gap without."], "caution": "Some of these results are doubtful; see the notes after them.", "values": {"refractive_index_at_long_wavelengths": 2.48, "electronic_permittivity": 6.17, "refractive_index_at_589_nm": 2.59, "refractive_index_at_589_nm_by_polarisation": {"across c": 2.6, "along c": 2.59}, "birefringence_at_long_wavelengths": 0.01, "birefringence_at_589_nm": 0.013, "abbe_number": 19, "onset_of_direct_absorption_at_1_per_μm_eV": 4.13, "onset_above_band_gap_eV": 1.14, "onset_of_direct_absorption_at_10_per_μm_eV": 4.72, "direct_absorption_at_589_nm_per_μm": 0, "efficiency_of_an_ideal_solar_cell_0.5_μm_thick_by_direct_absorption_percent": 0.1}, "structure": {"cell": {"a": 5.266, "c": 10.492}, "sites": [["Be", "8d", 0.2965, 0.25, 0.125], ["Te", "4a", 0, 0, 0], ["S", "4b", 0, 0, 0.5]], "relaxed_in": "r²SCAN", "starting_structure": "a calculated one from the Alexandria database"}, "ground_state": {"method": "r²SCAN", "program": "dft", "energy_above_hull_meV_per_atom": 72, "magnetic_order": "none"}, "notes_on_the_results": {"notes": ["Every transition is moved up by 0.37 eV, which makes the least direct gap 2.99 eV, as in HSE06. That is also its band gap.", "The transition across r²SCAN's least direct gap, at Γ, is forbidden or nearly so: its Kane energy 2|p|²/m is under 0.01 eV. The first transition at that point whose mean Kane energy is 1 eV or more lies 2.27 eV higher.", "Direct absorption that is under 1 per μm, but can still matter in a thick piece, begins at the least direct gap of 2.99 eV.", "Up to 10 eV, the mean ε₂, smoothed, has a peak of 18 at 6.2 eV.", "Sunlight (AM1.5G) offers 1.9 mA/cm² above the band gap of 2.99 eV, of which a film 500 nm thick on a mirror, with no reflection at its front, absorbs 0.0. With only the radiative loss of a perfect absorber with that gap, a film's efficiency would be 0.1%.", "Spin–orbit coupling, which is left out, narrows the least direct gap by 0.14 eV, and may move the onsets by as much."]}, "run_times": {"this_property": ["HSE06 single point with band energies (8 atoms, 75 k-points, bands at 2 k-points): 12 s on 16 vCPUs (AMD EPYC).", "r²SCAN single point with independent-particle optics, 2 runs (8 atoms, 147 k-points): 5 s (1 k-point for the optics, 15 empty bands) and 40 s (30 empty bands) on 4 vCPUs (AMD EPYC).", "Together these used 6.2 vCPU-minutes."]}}